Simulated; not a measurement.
{"formula": "Cs2NpBr8", "space_group": "C2/m", "property": "effective masses", "method": {"name": "r²SCAN+rVV10 without spin–orbit coupling or phonons, as the bare bands' conductivity masses, averaged over each edge's carriers at 300 K", "program": "The DFT code and BoltzTraP2 26.3.1"}, "notes": ["A carrier's mass is the harmonic mean over directions.", "The distance to the next band is the least at one k-point, among the states within 0.1 eV of the edge.", "A density-of-states mass is that of one band with both spins which would hold as many carriers.", "The moments are held in their order, which a real crystal may have lost at 300 K. Another order, even of nearly the same energy, can halve or double a heavy mass.", "Values are capped at 50 mₑ. A heavier mass is only rough, and the interpolation's noise can make it far too light.", "In reality an actinide's 5f bands are much changed by spin–orbit coupling and by correlation, which are left out, so the figures for any edge that is made of them are only a rough guide.", "Coordinates of k are in the reciprocal axes of the conventional cell.", "The remaining notes are on the crystal's structure and ground state.", "A partly filled 5f shell has several states in r²SCAN, and a calculation can end in one that is up to 0.1 eV per atom above the lowest, with another gap and another ranking of the magnetic orders.", "The ground state's moments on neptunium are the spins alone, without the orbital moments that spin–orbit coupling brings. The real moments on neptunium, and their order, may be quite different, or they may vanish.", "r²SCAN puts the filled 5f levels of neptunium too high and the empty ones too low, so the real gap may be much wider than r²SCAN's, as it was by 1.5 to 2 eV in our tests of three dioxides.", "r²SCAN+rVV10 can choose the wrong magnetic order, or give one to a crystal that really has none."], "caution": "Some of these results are doubtful; see the notes after them.", "values": {"electron_mass_mₑ": 7.5, "electron_masses_by_direction_mₑ": {"at 2° from [10−1]": 3.5, "at 17° from [101]": 9.4, "along b": "over 50"}, "electron_mass_within_layers_mₑ": 5.1, "electron_density_of_states_mass_mₑ": 5.5, "effective_density_of_conduction_states_at_300_K_per_cm3": 3.3e+20, "conduction_bottom_at": "zone-boundary point k = (0, 0, 0.5)", "distance_to_the_next_conduction_band_of_its_spin_eV": 0.04, "distance_to_the_conduction_bottom_of_the_other_spin_eV": 0.63, "hole_mass_mₑ": 6.2, "hole_masses_by_direction_mₑ": {"at 3° from a": 2.5, "along b": 17, "at 3° from the normal to the ab plane": 43}, "hole_mass_within_layers_mₑ": 4.7, "hole_density_of_states_mass_mₑ": 5.3, "effective_density_of_valence_states_at_300_K_per_cm3": 3.1e+20, "valence_top_at": "zone-boundary point k = (0.5, 0.5, −0.5)", "distance_to_the_next_valence_band_of_its_spin_eV": 0.01, "distance_to_the_valence_top_of_the_other_spin_eV": 0.13}, "structure": {"cell": {"a": 11.626, "b": 10.958, "c": 8.645, "beta": 119.93}, "sites": [["Cs", "4i", 0.2137, 0, 0.614], ["Np", "2a", 0, 0, 0], ["Br", "4i", 0.2718, 0, 0.247], ["Br", "4i", 0.4342, 0, 0.0719], ["Br", "8j", 0.0284, 0.1725, 0.788]], "relaxed_in": "r²SCAN+rVV10", "starting_structure": "a calculated one from the Alexandria database"}, "ground_state": {"method": "r²SCAN+rVV10", "program": "dft", "energy_above_hull_meV_per_atom": 100, "magnetic_order": "ferromagnetic", "kind_of_order_is_decided_in_this_method": false}, "notes_on_the_results": {"notes": ["Electrons, whose edge lies at the zone-boundary point k = (0, 0, 0.5): 3.48 mₑ at 2° from [10−1], 9.43 at 17° from [101] and 220 along b, with a harmonic mean of 7.53. Within the layers the mass runs from 3.48 mₑ at 2° from [10−1] to 9.43 at 17° from [101], with a harmonic mean of 5.08. Their density-of-states mass, that of one band with both spins which would hold as many carriers as all their valleys do, is 5.53 mₑ. At the edge's own wavevector, the next band of its spin lies 0.14 eV higher. Among the states within 0.1 eV of the edge, that vertical distance falls to about 0.04 eV. The other spin's edge lies about 0.63 eV higher.", "HSE06 puts the conduction bottom at zone-boundary point k = (1, 0, −0.5), so the electrons' masses may differ from these.", "HSE06 puts the valence top at zone-boundary point k = (0, 1, 0), so the holes' masses may differ from these.", "The gap of these bands, 1.55 eV, is well under HSE06's, 2.71, so their edges may be other states than the real ones, or have other shapes.", "The remaining notes are on the crystal's structure and ground state.", "The magnetic order is undecided, since the lowest states are too close to rank with confidence. The spins lie 8.0 Å or more apart and hardly couple, so they would be paramagnetic at all but the lowest temperatures."], "on_the_method": {"known_error": "We have no test on magnets or on bands as narrow as its electrons' and holes', whose masses depend strongly on the functional, and whose real carriers often hop as small polarons."}}, "run_times": {"this_property": ["r²SCAN+rVV10 single point with band energies, 5 runs (11 atoms, 100 k-points, spin-polarised): from 76 s (bands at 37 k-points) to 6.7 min (bands at 320 k-points) on 16 vCPUs (Intel Xeon), summing to 16 min.", "BoltzTraP2, band interpolation and Boltzmann transport (11 atoms, 9 bands, 444 irreducible k-points): 10 s on 4 vCPUs (AMD EPYC).", "Together these used 4.2 vCPU-hours."]}}